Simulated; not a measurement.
{"formula": "ScAg2", "space_group": "I4/mmm", "property": "relaxed structure and ground state", "method": {"name": "rev-vdW-DF2", "program": "VASP 6.6.1", "in_general": "The crystal is relaxed with density functional theory in VASP, a plane-wave PAW code, using rev-vdW-DF2, a nonlocal van der Waals functional, with spin. DFT starts from a learned potential's guess (PET-MAD or PET-OMat) where that lies near the starting structure, and from the starting structure too where the guess goes far. A few collinear magnetic orders are tried wherever a moment survives, and the relaxation keeps the starting symmetry unless such an order lowers it. All this is at 0 K, for perfectly ordered crystals, without zero-point energy, spin–orbit coupling or a Hubbard U. VASP gives the energies, forces and stresses, and our own optimiser moves the atoms and the cell, with the stress corrected for the finite cutoff."}, "values": {"volume_Å3_per_atom": 18.47, "density_g_per_cm3": 7.81, "formation_energy_eV_per_atom": -0.34, "band_gap_eV": 0.0, "magnetic_order": "none"}, "structure": {"cell": {"a": 3.534, "c": 8.875}, "sites": [["Sc", "2a", 0, 0, 0], ["Ag", "4e", 0, 0, 0.3338]], "relaxed_in": "rev-vdW-DF2", "starting_structure": "a calculated one from the Materials Project", "before_relaxation": {"space_group": "I4/mmm", "cell": {"a": 3.538, "c": 8.926}, "sites": [["Sc", "2a", 0, 0, 0], ["Ag", "4e", 0, 0, 0.3334]]}}, "notes_on_the_results": {"notes": ["Relaxed ScAg₂: space group I4/mmm, 3 atoms in the primitive cell, 18.47 Å³ per atom, 7.81 g/cm³", "Neighbours: Sc has 10 Ag (8 at 2.90 and 2 at 2.96 Å) and 4 Sc at 3.53 Å. Ag has 5 Sc (4 at 2.90 and 1 at 2.96 Å) and 5 Ag (4 at 2.91 and 1 at 2.95 Å).", "Formation energy: −0.340 eV per atom, from hcp Sc (space group P6_3/mmc) and fcc Ag (space group Fm-3m).", "Magnetism: no moments. No lower state came from starting with parallel spins.", "Band gap (rev-vdW-DF2): none, so it is a metal. The density of states at the Fermi level, averaged over about 0.1 eV, is 0.41 per eV per atom."]}, "run_times": {"this_calculation": ["VASP, rev-vdW-DF2 single point, 3 runs (3 atoms, light settings): from 23 s (400 k-points) to 38 s (75 k-points, spin-polarised) on 16 vCPUs, summing to 97 s.", "The learned potential PET-OMat, finite-difference Hessian to precondition DFT's relaxation, 2 runs (3 atoms): 10 s each on 4 vCPUs (Intel Xeon).", "VASP, rev-vdW-DF2 relaxation, 2 runs (3 atoms, 3 steps): 64 s (400 k-points) and 2.8 min (1,944 k-points) on 16 vCPUs.", "VASP, rev-vdW-DF2 single point with band energies (3 atoms, 864 k-points, bands at 184 k-points): 54 s on 16 vCPUs (Intel Xeon).", "Together these used 1.7 vCPU-hours."]}}